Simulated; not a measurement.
{"formula": "NiVSe3", "space_group": "Ama2", "property": "band gap", "method": {"name": "HSE06, without phonons or spin–orbit coupling", "program": "dft", "known_error": "In our tests HSE06 left no gap in two magnets that are measured to have one of about 1 eV or more."}, "notes": ["The calculation keeps the crystal's symmetry, so it could miss a gap that needs orbitals or charges to order, or atoms to pair.", "The remaining notes are on the crystal's structure and ground state.", "Without a U, r²SCAN+rVV10 can turn an insulating sulfide or selenide with moments into a metal, as r²SCAN did GaV₄S₈ in our tests, though most such metals had no gap in HSE06 either.", "r²SCAN+rVV10 can give a metal moments that are too large, or that the real one lacks, and can choose the wrong order."], "values": {"band_gap_eV": 0.0}, "structure": {"cell": {"a": 3.427, "b": 21.044, "c": 5.819}, "sites": [["Ni", "4b", 0.25, 0.1315, 0], ["V", "4b", 0.25, 0.3327, 0.152], ["Se", "4b", 0.25, 0.1231, 0.3912], ["Se", "4b", 0.25, 0.2321, 0.8556], ["Se", "4b", 0.25, 0.4294, 0.3738]], "relaxed_in": "r²SCAN+rVV10", "starting_structure": "a calculated one from the Alexandria database"}, "ground_state": {"method": "r²SCAN+rVV10", "program": "dft", "energy_above_hull_meV_per_atom": 154, "band_gap_eV": 0.0, "magnetic_order": "antiferromagnetic"}, "run_times": {"this_property": ["HSE06 single point with band energies, 2 runs (10 atoms, 72 k-points, spin-polarised): 2.8 min (bands at 7 k-points) and 2.8 min (bands at 11 k-points) on 16 vCPUs.", "PBEsol+U single point, 6 runs (10 atoms, 18 k-points, spin-polarised): 10 to 20 s each on 4 vCPUs (Intel Xeon), summing to 1.7 min.", "PBEsol+U search for the lowest filling of the orbitals (10 atoms, 18 k-points, spin-polarised, light settings): 1.8 min on 4 vCPUs (Intel Xeon).", "PBEsol+U single point, 2 runs (10 atoms, 18 k-points, spin-polarised): 60 to 63 s each on 4 vCPUs (Intel Xeon).", "Together these used 1.9 vCPU-hours."]}}